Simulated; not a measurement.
{"material": "amorphous SiO₂/largely crystalline HfO₂ with an oxide layer of 75% Ti and 25% Lu", "family": "dipole layers between amorphous silica and largely crystalline hafnia", "design": {"dopant": "Ti", "codopant": "Lu", "share": 25}, "added_cations_1e14_per_cm2": {"Lu": 1.81, "Ti": 5.44}, "method": "Learned potentials made this structure. NEP89 quenched the two films, and PET-MAD relaxed them, and then, with every mass set to 25 u, melted the middle of the stack at 5000 K, held it at 3200 K for 4.5 ps, cooled it to 1400 K in 9 ps and then to 100 K, and relaxed it. r²SCAN at 500 eV (PAW, Γ point, dipole correction) then relaxed it for up to 12 steps, towards 0.12 eV/Å. Atoms tagged 0 stayed where the potentials put them, and those tagged 2 moved as one body. The undoped stacks' and crystalline oxides' values were calculated beforehand in the DFT code, with the same PAW files. A threshold shift is the vacuum step of a blank, which is the same stack with a layer of HfO₂, less this stack's.", "check_against_measurements": "This method missed its check: for six elements, differences between mean shifts were 0.32 V off, where 0.25 was allowed and predicting no change gives 0.44. That supports a large change's direction, and not its size. The other quantities are unchecked. No measured shift was compared for Lu. Measured with Ti alone, in other stacks: about +0.25 V for 1 nm of its oxide (Maeng et al., Applied Physics Letters 96, 082905, 2010).", "limits": "There is no silicon channel, gate metal or fixed charge, and the layer was put at the interface by hand. The potentials have no explicit long-range electrostatics. PET-MAD's energies favour large dipoles more than r²SCAN's do, so it probably exaggerates differences between layers. The slab's free faces can set its gap. The melt's height is fixed by an assumed volume for each oxide, which the added thickness mostly repeats.", "note": "This is one small glass. Its step scatters from glass to glass by 0.6 to 1.2 V, depending on the layer, so only the mean of many is a prediction. A state's shares are as the DFT code divides it among the atoms, and another division would give other shares.", "zero_of_the_shifts": "The blank only adds HfO₂ to HfO₂, which should shift nothing, yet its vacuum step lies 0.26 ± 0.05 V from that of the stack with no layer, for an unknown cause. So the zero of these shifts is unsure by about that much, and those from the blank were mostly more negative than the measured ones. This layer's mean shift is negative from the blank and positive from the stack with no layer, so the calculation doesn't show which way it moves a threshold.", "threshold_shift_of_all_cells_V": {"mean": -0.099, "standard_error": 0.064, "cells": 126, "mean_from_the_stack_with_no_layer": 0.167}, "r2SCAN": {"vacuum_step_hafnia_less_silica_eV": -2.026, "slab_gap_eV": 3.834, "highest_filled_state_shares": {"O": 0.93, "Si": 0.01, "Hf": 0.01, "Ti": 0.05, "Lu": 0.01}, "lowest_empty_state_shares": {"O": 0.18, "Si": 0.0, "Hf": 0.02, "Ti": 0.79, "Lu": 0.0}, "threshold_shift_V": 0.736, "largest_force_left_eV_per_angstrom": 0.174, "dopants": {"Lu": {"effective_coordination_number": 5.61, "oxygen_bond_angstrom": 2.234, "share_of_its_oxygens_on_Si": 0.17, "share_of_its_oxygens_on_Hf": 0.67}, "Ti": {"effective_coordination_number": 4.0, "oxygen_bond_angstrom": 1.839, "share_of_its_oxygens_on_Si": 0.33, "share_of_its_oxygens_on_Hf": 0.43}}, "Si_O_Si_bridges": 43, "oxygens_on_one_Si": 10, "O_O_bonds": 0}, "structure_from_the_learned_potentials": {"cell_angstrom": [10.5, 10.5, 29.0], "elements": "O Si O Si O O O Si Si Si Si O O O O O O O Si O O O O O O O O Si Si O O O Si Si Si Si O O O O O Si O Si Si O O Si O O O Si Si Si O O Si O O O O O O O O O O Si Si O O Si O O O Hf Hf O O O O Hf Hf O O Hf O O O Hf Hf O Hf O O O O O O Hf Hf Hf O Hf Hf O O O O O O O O O Hf Hf Hf O O O O Hf Hf O O O Hf O O Hf O Hf Hf O Hf O O O O Hf O O O O O O Ti O Ti O Ti O Ti O O O Lu O Ti O Ti O O O O Lu O", "tags": "00011100100010000111001100100010110000110000111000011111110011111011111012211122112222122111112111222211121111111112222122222211112121212212222211111111111111111111111", "positions_angstrom": [[5.39, 8.342, 5.797], [2.246, 3.444, 5.881], [2.34, 6.485, 7.865], [3.568, 8.936, 10.866], [9.106, 5.156, 10.67], [6.655, 1.194, 12.469], [1.194, 2.421, 5.164], [0.856, 8.887, 6.38], [7.776, 4.41, 10.088], [4.861, 2.137, 6.496], [2.404, 6.354, 6.236], [0.125, 1.775, 7.489], [9.599, 9.594, 10.415], [1.341, 10.381, 5.942], [5.27, 7.155, 8.113], [6.27, 3.005, 6.508], [5.158, 4.375, 8.356], [3.257, 3.799, 9.831], [2.09, 1.19, 11.053], [5.847, 6.594, 12.961], [3.773, 2.955, 5.589], [7.704, 4.504, 8.392], [8.537, 9.611, 17.839], [4.015, 4.819, 12.092], [3.962, 6.274, 5.868], [1.108, 8.76, 7.977], [2.546, 8.118, 9.942], [6.443, 4.4, 7.36], [5.823, 9.786, 6.411], [7.312, 9.922, 5.822], [7.281, 0.374, 10.106], [1.628, 7.661, 5.641], [5.635, 5.126, 12.28], [6.787, 1.683, 10.917], [0.986, 2.712, 8.469], [5.941, 8.342, 8.969], [6.418, 5.698, 6.368], [5.719, 9.681, 8.04], [3.239, 0.042, 10.857], [0.838, 0.545, 11.829], [4.353, 1.982, 8.047], [0.433, 1.247, 5.985], [5.031, 0.62, 5.938], [8.786, 10.09, 6.375], [10.256, 9.847, 11.886], [5.064, 8.601, 10.329], [3.265, 8.333, 12.336], [1.553, 7.498, 8.879], [9.752, 8.802, 6.112], [9.444, 0.815, 5.523], [1.853, 4.984, 5.546], [2.801, 4.012, 11.366], [0.163, 5.118, 10.198], [1.896, 8.173, 13.232], [9.081, 10.337, 12.885], [2.6, 2.485, 11.926], [9.178, 9.627, 16.248], [5.399, 2.353, 10.353], [0.121, 3.906, 9.116], [8.699, 10.322, 7.99], [7.519, 8.348, 9.332], [6.468, 5.06, 10.859], [6.235, 4.059, 13.358], [0.418, 6.599, 9.585], [1.578, 1.721, 9.609], [2.088, 3.343, 7.48], [1.355, 4.796, 11.294], [8.303, 9.802, 9.467], [4.556, 3.114, 9.18], [7.876, 2.857, 10.583], [7.233, 6.85, 15.757], [5.295, 6.881, 6.511], [7.875, 9.824, 15.264], [7.714, 0.637, 23.832], [7.386, 9.387, 22.019], [4.586, 5.902, 19.719], [7.21, 0.647, 18.567], [0.711, 7.66, 20.194], [10.155, 0.642, 23.781], [4.857, 9.393, 21.823], [2.272, 7.57, 16.434], [1.999, 4.249, 18.359], [1.024, 4.137, 22.308], [2.463, 4.136, 23.834], [4.904, 7.641, 23.781], [8.86, 5.887, 23.408], [8.687, 4.169, 19.784], [7.714, 4.137, 23.836], [2.137, 2.387, 22.02], [9.88, 2.412, 19.686], [3.276, 9.287, 15.865], [3.443, 7.685, 19.97], [7.187, 4.171, 18.354], [3.437, 0.646, 19.801], [2.464, 0.636, 23.834], [8.697, 0.608, 19.946], [10.054, 0.481, 16.142], [1.88, 6.679, 13.899], [7.386, 2.388, 22.021], [3.608, 5.886, 23.409], [3.609, 9.385, 23.408], [6.274, 4.138, 22.309], [5.916, 1.349, 15.453], [9.816, 5.931, 19.701], [9.88, 9.398, 19.693], [2.136, 9.387, 22.019], [3.432, 4.155, 19.967], [5.95, 7.673, 20.126], [7.336, 3.892, 16.306], [0.717, 4.104, 20.103], [0.666, 5.964, 18.246], [5.99, 4.021, 20.111], [5.805, 2.248, 18.097], [2.044, 9.316, 14.367], [4.527, 2.454, 19.766], [1.023, 0.637, 22.308], [8.86, 2.387, 23.409], [10.155, 4.142, 23.778], [10.109, 2.394, 21.824], [8.727, 7.707, 19.715], [7.715, 7.637, 23.833], [1.024, 7.637, 22.306], [8.859, 9.387, 23.408], [2.464, 7.635, 23.832], [10.108, 9.396, 21.822], [10.107, 5.896, 21.822], [4.608, 9.378, 19.704], [3.05, 0.746, 16.344], [0.755, 0.752, 20.094], [1.996, 7.624, 18.523], [2.136, 5.885, 22.019], [2.006, 0.678, 18.348], [6.273, 7.637, 22.308], [0.799, 9.431, 18.27], [6.273, 0.636, 22.307], [5.956, 5.801, 18.246], [7.386, 5.886, 22.022], [10.155, 7.642, 23.779], [3.258, 9.332, 18.032], [3.609, 2.386, 23.41], [4.859, 2.393, 21.825], [4.904, 4.141, 23.78], [4.905, 0.638, 23.78], [4.857, 5.896, 21.824], [5.963, 9.543, 18.19], [4.691, 3.465, 15.672], [8.993, 6.293, 16.134], [8.524, 5.855, 17.921], [6.463, 3.134, 14.916], [8.452, 2.307, 18.052], [5.702, 7.088, 14.721], [3.2, 5.916, 18.222], [4.528, 1.983, 16.524], [4.372, 6.057, 15.304], [4.984, 8.713, 15.112], [0.633, 2.439, 18.026], [9.583, 2.636, 16.192], [9.705, 8.065, 16.109], [7.75, 0.56, 13.874], [5.986, 0.681, 20.191], [2.559, 5.985, 15.487], [3.233, 2.518, 18.089], [8.261, 2.167, 14.524], [1.967, 4.497, 16.289], [0.539, 8.499, 12.369], [7.121, 7.664, 18.266], [9.75, 4.842, 15.57]]}, "structure_after_r2SCAN": {"cell_angstrom": [10.5, 10.5, 29.0], "elements": "O Si O Si O O O Si Si Si Si O O O O O O O Si O O O O O O O O Si Si O O O Si Si Si Si O O O O O Si O Si Si O O Si O O O Si Si Si O O Si O O O O O O O O O O Si Si O O Si O O O Hf Hf O O O O Hf Hf O O Hf O O O Hf Hf O Hf O O O O O O Hf Hf Hf O Hf Hf O O O O O O O O O Hf Hf Hf O O O O Hf Hf O O O Hf O O Hf O Hf Hf O Hf O O O O Hf O O O O O O Ti O Ti O Ti O Ti O O O Lu O Ti O Ti O O O O Lu O", "tags": "00011100100010000111001100100010110000110000111000011111110011111011111012211122112222122111112111222211121111111112222122222211112121212212222211111111111111111111111", "positions_angstrom": [[5.39, 8.342, 5.797], [2.246, 3.444, 5.881], [2.34, 6.485, 7.865], [3.584, 8.954, 10.838], [9.093, 5.174, 10.664], [6.603, 1.239, 12.421], [1.194, 2.421, 5.164], [0.856, 8.887, 6.38], [7.75, 4.459, 10.082], [4.861, 2.137, 6.496], [2.404, 6.354, 6.236], [0.125, 1.775, 7.489], [9.585, 9.631, 10.369], [1.341, 10.381, 5.942], [5.27, 7.155, 8.113], [6.27, 3.005, 6.508], [5.158, 4.375, 8.356], [3.222, 3.827, 9.792], [2.169, 1.203, 10.995], [5.697, 6.698, 12.919], [3.773, 2.955, 5.589], [7.704, 4.504, 8.392], [8.086, 10.029, 17.591], [3.97, 4.894, 12.017], [3.962, 6.274, 5.868], [1.108, 8.76, 7.977], [2.555, 8.135, 9.926], [6.443, 4.4, 7.36], [5.823, 9.786, 6.411], [7.312, 9.922, 5.822], [7.259, 0.413, 10.079], [1.628, 7.661, 5.641], [5.571, 5.232, 12.212], [6.748, 1.727, 10.864], [0.986, 2.712, 8.469], [5.941, 8.342, 8.969], [6.418, 5.698, 6.368], [5.719, 9.681, 8.04], [3.326, 0.07, 10.797], [0.925, 0.53, 11.737], [4.353, 1.982, 8.047], [0.433, 1.247, 5.985], [5.031, 0.62, 5.938], [8.786, 10.09, 6.375], [10.298, 9.894, 11.792], [5.08, 8.583, 10.339], [3.238, 8.392, 12.316], [1.553, 7.498, 8.879], [9.752, 8.802, 6.112], [9.444, 0.815, 5.523], [1.853, 4.984, 5.546], [2.78, 4.035, 11.33], [0.146, 5.123, 10.192], [1.839, 8.302, 13.165], [9.201, 10.509, 12.807], [2.634, 2.499, 11.888], [8.846, 9.944, 16.092], [5.357, 2.393, 10.347], [0.121, 3.906, 9.116], [8.699, 10.322, 7.99], [7.514, 8.361, 9.343], [6.447, 5.164, 10.814], [6.175, 4.144, 13.247], [0.419, 6.6, 9.583], [1.633, 1.72, 9.565], [2.088, 3.343, 7.48], [1.319, 4.783, 11.296], [8.275, 9.822, 9.451], [4.521, 3.131, 9.159], [7.836, 2.91, 10.598], [6.944, 7.258, 15.669], [5.295, 6.881, 6.511], [7.589, 10.048, 15.012], [7.219, 1.106, 23.658], [6.89, 9.856, 21.844], [4.15, 6.35, 19.543], [6.668, 1.145, 18.182], [0.238, 8.097, 20.021], [9.659, 1.111, 23.607], [4.362, 9.863, 21.648], [1.956, 7.993, 16.317], [1.553, 4.662, 18.244], [0.528, 4.606, 22.133], [1.968, 4.605, 23.66], [4.409, 8.111, 23.606], [8.364, 6.356, 23.233], [8.212, 4.592, 19.644], [7.218, 4.606, 23.662], [1.641, 2.856, 21.845], [9.379, 2.84, 19.5], [3.007, 9.635, 15.753], [2.982, 8.1, 19.804], [6.723, 4.625, 18.205], [2.97, 1.092, 19.679], [1.968, 1.105, 23.659], [8.202, 1.075, 19.627], [9.721, 0.792, 15.915], [1.807, 6.868, 13.93], [6.891, 2.858, 21.846], [3.113, 6.356, 23.234], [3.114, 9.855, 23.233], [5.778, 4.608, 22.134], [5.766, 1.608, 16.08], [9.367, 6.373, 19.531], [9.382, 9.869, 19.512], [1.64, 9.856, 21.845], [2.954, 4.617, 19.812], [5.49, 8.133, 19.954], [6.741, 4.384, 16.118], [0.236, 4.557, 19.935], [0.234, 6.39, 18.07], [5.51, 4.561, 19.99], [5.363, 2.904, 18.06], [1.904, 9.573, 14.172], [4.068, 2.915, 19.632], [0.527, 1.106, 22.134], [8.364, 2.857, 23.235], [9.659, 4.612, 23.603], [9.613, 2.864, 21.649], [8.271, 8.164, 19.528], [7.219, 8.106, 23.659], [0.528, 8.107, 22.131], [8.364, 9.856, 23.234], [1.968, 8.105, 23.657], [9.612, 9.866, 21.648], [9.612, 6.365, 21.648], [4.175, 9.822, 19.54], [2.706, 1.097, 16.215], [0.273, 1.192, 19.938], [1.546, 8.067, 18.372], [1.641, 6.355, 21.845], [1.58, 1.081, 18.222], [5.778, 8.107, 22.133], [0.34, 9.867, 18.122], [5.777, 1.106, 22.133], [5.522, 6.265, 18.074], [6.891, 6.356, 21.847], [9.659, 8.111, 23.604], [2.81, 9.767, 17.93], [3.113, 2.856, 23.235], [4.363, 2.862, 21.651], [4.408, 4.61, 23.606], [4.409, 1.108, 23.605], [4.362, 6.365, 21.65], [5.495, 9.963, 17.998], [4.28, 3.431, 15.126], [8.683, 6.655, 16.047], [8.105, 6.27, 17.792], [6.204, 3.299, 14.859], [8.047, 2.812, 17.785], [5.415, 7.306, 14.634], [2.778, 6.322, 17.996], [4.099, 2.352, 16.451], [4.197, 6.209, 15.341], [4.676, 8.927, 15.032], [0.223, 2.839, 17.882], [9.369, 2.994, 16.046], [9.428, 8.408, 16.009], [7.847, 0.766, 13.692], [5.523, 1.145, 19.949], [2.382, 6.292, 15.586], [2.808, 2.928, 17.937], [7.945, 2.409, 14.531], [1.611, 4.794, 16.181], [0.491, 8.504, 12.264], [6.688, 8.109, 18.066], [9.361, 5.157, 15.486]]}, "run_times": ["melt and quench of 2 cells with the learned potential PET-MAD, 64 runs (167 atoms): 2,076 to 5,847 s each on 4 vCPUs (AMD EPYC, Intel Xeon).", "r²SCAN relaxation, 128 runs (167 atoms): 122 to 1,165 s each on 16 vCPUs (AMD EPYC, Intel Xeon).", "HSE06 single point, 4 runs (167 atoms): 754 to 1,381 s each on 16 vCPUs (Intel Xeon)."]}